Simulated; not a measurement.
{"formula": "Ca3Se2S", "space_group": "P-3m1", "property": "lattice thermal conductivity", "of": {"temperature_K": 300}, "method": {"name": "the phonons' Boltzmann equation with three-phonon, four-phonon and isotope scattering, and wave-like tunnelling between branches, on forces from r²SCAN+rVV10", "program": "The DFT code, phono3py 4.13 and FourPhonon 1.3, with our own scripts for the force constants", "known_error": "In our test of r²SCAN near 300 K on 44 crystals that are bonded in three dimensions, it lay typically 13% above single crystals' measured values and 50% above polycrystals', and one in ten was off by a factor of 2."}, "notes": ["Se and S are ordered here on sites with like surroundings, over which a real sample may mix them at random. The conductivity is the ordered model's. Scattering by disorder is left out, so the disordered alloy's may be several times lower, above all where it mixes unlike masses.", "The conductivity is a mean over directions, for the perfect lattice as it is at 0 K, whether or not that survives to this temperature.", "The force constants were fitted to the forces in 124 randomly displaced supercells, with Born charges found by perturbation theory with r²SCAN.", "The strongest bonds set the cubic forces' share, which says little of a loosely held atom.", "The carriers' medians are weighted by the heat that each mode carries, and that of the free path needn't be the product of the other two. These medians follow whichever modes still carry the heat, so more scattering can raise them.", "Branches are counted from the lowest at each wavevector.", "The phonons' mesh has 2,023 wavevectors, and a listed mode's share of the heat is that of all its equivalent wavevectors together. The modes nearest Γ also stand for the longer waves that the mesh misses, so their shares, and those of the lowest frequencies, depend on the mesh.", "Tunnelling between branches is in the conductivity, and is left out of the shares of the heat and of the medians.", "The grains' walls are taken to scatter every phonon. The values by axis within one grain include tunnelling.", "An element's sites are numbered in the order in which the structure lists them.", "Wavevectors q are in the reciprocal axes of the conventional cell.", "The remaining notes are on the crystal's structure and ground state.", "The gap in r²SCAN+rVV10 is typically 20 to 30% too narrow, by our tests."], "values": {"conductivity_W_per_m_K": 9.6, "conductivity_by_axis_W_per_m_K": {"a": 10, "b": 10, "c": 8.7}, "isotopically_pure_conductivity_W_per_m_K": 10, "conductivity_in_100_nm_grains_W_per_m_K": 6.3, "conductivity_by_axis_within_one_100_nm_grain_W_per_m_K": {"a": 6.8, "b": 6.8, "c": 5.1}, "frequency_below_which_heat_is_carried_in_100_nm_grains_cm-1": {"50%": 98, "90%": 177}, "percent_of_heat_by_the_lowest_three_branches_in_100_nm_grains": 57, "lattice_thermal_diffusivity_mm2_per_s": 6.1, "isochoric_heat_capacity_MJ_per_m3_K": 1.57, "heat_carriers": {"median_free_path_nm": 32, "median_speed_km_per_s": 2.5, "median_lifetime_ps": 13, "percent_of_heat_capacity_that_carries_half_the_heat": 3.5}, "frequency_below_which_heat_is_carried_cm-1": {"50%": 80, "90%": 157}, "percent_of_heat_by_frequency_cm-1": {"0 to 40": 22, "40 to 60": 15, "60 to 80": 13, "80 to 100": 16, "100 to 120": 14, "120 to 140": 7, "140 to 160": 4, "160 to 180": 3, "180 to 200": 2, "over 200": 5}, "percent_of_heat_by_branch": {"1": 30, "2": 20, "3": 18, "4": 6, "5": 7, "6": 5, "7 to 18": 14}, "modes_that_carry_the_most_heat": [{"branch": 2, "at": "q = (1/17, 0, 1/7)", "equivalent_wavevectors": 6, "frequency_cm-1": 22, "speed_km_per_s": 2.9, "lifetime_ps": 280, "percent_of_heat": 3.2}, {"branch": 1, "at": "q = (1/17, 0, 1/7)", "equivalent_wavevectors": 6, "frequency_cm-1": 22, "speed_km_per_s": 2.9, "lifetime_ps": 260, "percent_of_heat": 3.0}, {"branch": 1, "at": "q = (1/17, 1/17, 0)", "equivalent_wavevectors": 6, "frequency_cm-1": 29, "speed_km_per_s": 3.0, "lifetime_ps": 240, "percent_of_heat": 2.6}, {"branch": 3, "at": "q = (0, 0, 1/7)", "equivalent_wavevectors": 2, "frequency_cm-1": 25, "speed_km_per_s": 5.3, "lifetime_ps": 140, "percent_of_heat": 2.0}, {"branch": 1, "at": "q = (2/17, 1/17, 1/7)", "equivalent_wavevectors": 12, "frequency_cm-1": 45, "speed_km_per_s": 2.7, "lifetime_ps": 99, "percent_of_heat": 1.4}, {"branch": 3, "at": "q = (1/17, 0, 0)", "equivalent_wavevectors": 6, "frequency_cm-1": 30, "speed_km_per_s": 5.6, "lifetime_ps": 26, "percent_of_heat": 1.4}, {"branch": 1, "at": "q = (1/17, 1/17, 2/7)", "equivalent_wavevectors": 12, "frequency_cm-1": 39, "speed_km_per_s": 2.8, "lifetime_ps": 80, "percent_of_heat": 1.3}, {"branch": 3, "at": "q = (0, 1/17, 1/7)", "equivalent_wavevectors": 6, "frequency_cm-1": 39, "speed_km_per_s": 5.3, "lifetime_ps": 30, "percent_of_heat": 1.2}], "heat_capacity_weighted_anharmonic_linewidth_percent_of_frequency": 0.75, "cubic_forces_at_classical_thermal_displacements_percent_of_harmonic": 18, "four_phonon_percent_of_heat_carrying_phonons_scattering": 9, "tunnelling_percent_of_conductivity": 1}, "structure": {"cell": {"a": 4.122, "c": 10.1}, "sites": [["Ca", "1a", 0, 0, 0], ["Ca", "2d", "1/3", "2/3", 0.341], ["Se", "2d", "1/3", "2/3", 0.8296], ["S", "1b", 0, 0, 0.5]], "relaxed_in": "r²SCAN+rVV10", "starting_structure": "a calculated one from the Open Quantum Materials Database"}, "ground_state": {"method": "r²SCAN+rVV10", "program": "dft", "energy_above_hull_meV_per_atom": 6, "magnetic_order": "none"}, "notes_on_the_results": {"notes": ["The conductivity would be 13% higher without four-phonon scattering, and 1% lower in the relaxation-time approximation.", "Our own correction for the longest sound waves, which phono3py's mesh samples poorly, gives 6% of the conductivity.", "By the fitted force constants, the lowest optical mode at Γ is 101 cm⁻¹, moving the atoms mostly perpendicular to c, with 75% of its kinetic energy on Se and 25% on Ca (25% on Ca2); and the lowest mode of the waves that double the cell, at A, is 55 cm⁻¹, moving the atoms mostly perpendicular to c, with 68% of its kinetic energy on Se and 32% on Ca (22% on Ca1 and 11% on Ca2). A mode can be low because its atoms are heavy, so these shares needn't show which atom is held most loosely.", "A separate calculation of its harmonic spectrum, by frozen waves, found no imaginary mode at its own wavevectors."]}, "run_times": {"this_property": ["Drawing of randomly displaced supercells: 1 s on 4 vCPUs (AMD EPYC).", "r²SCAN+rVV10 single point, 96 runs: from 10 s (18 atoms, 16 k-points) to 23 s (30 atoms, 8 k-points) on 4 vCPUs (AMD EPYC), summing to 27 min.", "r²SCAN+rVV10 single point, 32 runs: from 6 s (24 atoms, 16 k-points) to 22 s (30 atoms, 36 k-points) on 16 vCPUs, summing to 5.9 min.", "r²SCAN DFPT permittivity and Born charges with their ground state (6 atoms, 72 k-points, further k-points of its own for the field's response): 20 s on 4 vCPUs (AMD EPYC).", "phono3py and FourPhonon, phonon Boltzmann transport with three-phonon scattering and randomly sampled four-phonon processes, after a fit of force constants to given forces (6 atoms, 2,023 three-phonon q-points): 3.2 min on 16 vCPUs (AMD EPYC).", "Together these used 4.2 vCPU-hours."]}}